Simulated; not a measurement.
{"formula": "CsLiHfSe3", "space_group": "P2_1/m", "property": "effective masses", "method": {"name": "r²SCAN+rVV10 without spin–orbit coupling or phonons, as the bare bands' conductivity masses, averaged over each edge's carriers at 300 K", "program": "The DFT code and BoltzTraP2 26.3.1", "known_error": "In our tests against HSE06 with spin–orbit coupling, r²SCAN's mean masses were 8% off for the electrons of 12 semiconductors and 13% off for the holes of nine, which were mostly too light."}, "notes": ["A carrier's mass is the harmonic mean over directions.", "The distance to the next band is the least at one k-point, among the states within 0.1 eV of the edge.", "Values are capped at 50 mₑ. A heavier mass is only rough, and the interpolation's noise can make it far too light.", "The remaining notes are on the crystal's structure and ground state.", "The gap in r²SCAN+rVV10 is typically 20 to 30% too narrow, by our tests.", "With spin–orbit coupling a gap in r²SCAN+rVV10 is usually too narrow, so it needn't be nearer the real one than the gap without."], "structure": {"cell": {"a": 9.231, "b": 3.969, "c": 9.953, "beta": 112.6}, "sites": [["Cs", "2e", 0.2296, 0.25, 0.2663], ["Li", "2e", 0.075, 0.25, 0.6032], ["Hf", "2e", 0.68, 0.25, 0.1532], ["Se", "2e", 0.1348, 0.25, 0.8706], ["Se", "2e", 0.5259, 0.25, 0.8569], ["Se", "2e", 0.7829, 0.25, 0.4337]], "relaxed_in": "r²SCAN+rVV10", "starting_structure": "a calculated one from the Open Quantum Materials Database"}, "values": {"electron_mass_mₑ": 0.76, "electron_masses_by_direction_mₑ": {"along b": 0.28, "along a": 2.6, "normal to the ab plane": "over 50"}, "electron_density_of_states_mass_mₑ": 1.9, "effective_density_of_conduction_states_at_300_K_per_cm3": 6.8e+19, "conduction_bottom_at": "Γ", "distance_to_the_next_conduction_band_eV": 0.3, "hole_mass_mₑ": 0.84, "hole_masses_by_direction_mₑ": {"along b": 0.45, "along [101]": 0.78, "at 4° from [10−1]": 12}, "hole_density_of_states_mass_mₑ": 1.6, "effective_density_of_valence_states_at_300_K_per_cm3": 5.1e+19, "valence_top_at": "Γ", "distance_to_the_next_valence_band_eV": 0.0}, "ground_state": {"method": "r²SCAN+rVV10", "program": "dft", "energy_above_hull_meV_per_atom": 1, "magnetic_order": "none"}, "notes_on_the_results": {"notes": ["Electrons, whose edge lies at Γ: 0.28 mₑ along b, 2.58 along a and 97 normal to the ab plane, with a harmonic mean of 0.76. Their density-of-states mass, with all bands and valleys, is 1.94 mₑ. At the edge's own wavevector, the next band lies 0.34 eV higher. Among the states within 0.1 eV of the edge, that vertical distance falls to about 0.30 eV."]}, "run_times": {"this_property": ["r²SCAN+rVV10 single point with band energies, 6 runs (12 atoms, 32 k-points): from 11 s (bands at 52 k-points) to 22 s (bands at 320 k-points) on 16 vCPUs, summing to 93 s.", "BoltzTraP2, band interpolation and Boltzmann transport (12 atoms, 5 bands, 718 irreducible k-points): 22 s on 4 vCPUs (AMD EPYC).", "Together these used 26 vCPU-minutes."]}}